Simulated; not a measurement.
{"material": "KTaO₃/Na₀.₅Ag₀.₅NbO₃ on SrTiO₃(001)", "family": "junctions of perovskite oxides", "design": {"substrate": "SrTiO3", "face": "001", "first": "KTaO3", "second": "Na0.5Ag0.5NbO3"}, "junction": "KTaO₃/Na₀.₅Ag₀.₅NbO₃ on SrTiO₃(001)", "structure": "perovskite", "substrate": "SrTiO₃", "face": "(001)", "method": {"program": "dft", "version": "0.2.0 for most permittivities and relaxations of superlattices", "settings": "PAW at 520 eV. Each layer is relaxed in r²SCAN as a strained bulk crystal. Its band edges are those of a dielectric-dependent hybrid, which is PBE0 with its share of exact exchange set once to the inverse of the layer's electronic permittivity in r²SCAN. r²SCAN adds the shifts from a finer k-mesh and from spin–orbit coupling. The potentials at the atoms of an r²SCAN superlattice line up the two layers, whose middles are held while the interfaces relax, and the barriers are the mean of its two interfaces'."}, "check_against_measurements": {"summary": "The barrier for holes was compared with five measured junctions (Schafranek et al., 2011; Treske et al., 2015; Baniecki et al., 2017; Kim et al., 2019; Hoffmann et al., 2026), which are too few for a verdict. Two of the five are photoemission values that their authors think 0.3 and 0.4 eV too small, and two more junctions were left out since laboratories disagree. Its mean error was 0.58 eV in a value, more than the measured values' mean size of 0.34 eV, and 0.43 eV in a change between two junctions, which beats predicting no change (0.73 eV) only through one of the five. Two barriers calculated as 1.1 eV were measured as 0.16 and 0.30 eV, and one calculated as −0.54 eV as 0.15 eV. HSE06, which hadn't been chosen beforehand, did better on the same five, with 0.37 eV in a value and 0.16 eV in a change. The barrier for electrons did worse than predicting no change, with a mean error of 1.2 eV on six junctions, whose values were derived from valence offsets and gaps, or from tunnelling fits that their authors call underestimates (Kim et al., 2017 and 2019; Cho et al., 2021). Alloys and the gaps are unchecked.", "properties": {"barrier for holes": {"bar": "missed, with too few cases, an error in a change of 0.43 eV, against a bar of 0.35 and 0.73 for predicting no change, and an error in a value of 0.58 eV, against a bar of 0.17", "least_change_taken_as_resolved": "0.75 eV"}}, "failed": {"barrier for electrons": "an error in a change of 0.83 eV, against a bar of 0.13 and 0.27 for predicting no change"}}, "warnings": "An alloy is one small ordered cell, the interfaces are undoped, and the atoms don't vibrate. Whether a layer could be grown, or would relax its strain, separate or take another structure, is untested. Each bulk layer keeps a centre of inversion, so a ferroelectric is calculated unpolarised. The superlattice's free planes can polarise. In five junctions with a titanate, barring their moves in the plane changed the r²SCAN line-up by up to 0.05 eV. Relaxed in the DFT code's r²SCAN, eleven alloys' lattice constants lay from 0.1% below to 0.8% above the interpolated ones, so an alloy's strains can be out by that much. Two B cations in equal amounts are in rock-salt order, whose gap may be far from a random alloy's. The layers share an AO plane at one interface and a BO₂ plane at the other, and the barriers are the mean of the two. Those planes leave no charge even where the cations' valences differ, so any electron gas is left out.", "definitions": "The barrier for electrons is the second layer's conduction edge less the first's, and that for holes is the first's valence edge less the second's. Of the four methods, the last is the result, and the only one that the check against measurements speaks of. The substrate only sets the lattice in the plane. Strain is positive under tension, against a lattice that in an alloy is interpolated linearly between calculated ones.", "barriers_from_the_first_layer_into_the_second_eV": {"r²SCAN": {"electrons": -0.425, "holes": -0.617}, "HSE06": {"electrons": -0.481, "holes": -0.515}, "dielectric-dependent hybrid": {"electrons": -0.59, "holes": -0.831}, "that hybrid with spin–orbit coupling": {"electrons": -0.446, "holes": -0.921}}, "calculated_alignment": "straddling (type I)", "layers": [{"material": "KTaO₃", "is_an_ordered_model_of_an_alloy": false, "strains_along_the_cell_vectors_in_the_plane_percent": [-2.11, -2.11], "principal_strains_in_the_plane_percent": [-2.11, -2.11], "strain_along_the_growth_percent": 0.8, "mean_bonds_A": {"Ta–O": 1.972}, "mean_B_O_B_angles_degrees": {"in the plane": 179.8, "across the plane": 180.0}, "electronic_permittivity_r2scan": 4.86, "share_of_exact_exchange": 0.206, "orbitals_of_the_edges_r2scan": {"valence": {"O 2p": 0.999}, "conduction": {"Ta 5d": 1.0}}, "gap_eV": {"r²SCAN": 2.68, "HSE06": 3.64, "dielectric-dependent hybrid": 3.999, "that hybrid with spin–orbit coupling": 3.854}, "structure_before_relaxing_A": {"symbols": ["O", "O", "O", "O", "O", "O", "O", "O", "O", "O", "O", "O", "Ta", "Ta", "Ta", "Ta", "K", "K", "K", "K"], "cell": [[5.524, 0.0, 0.0], [0.0, 5.524, 0.0], [0.0, 0.0, 8.082705]], "positions": [[1.2429, 1.5191, -0.202078], [4.0049, 1.2429, 0.202078], [1.5191, 4.2811, -0.202078], [4.2811, 4.0049, 0.202078], [0.276186, 0.0, 2.020676], [2.485814, 2.762, 2.020676], [1.2429, 1.5191, 4.24343], [4.0049, 1.2429, 3.839274], [1.5191, 4.2811, 4.24343], [4.2811, 4.0049, 3.839274], [-0.276186, 0.0, 6.062029], [3.038186, 2.762, 6.062029], [0.0, 0.0, 0.0], [2.762, 2.762, 0.0], [0.0, 0.0, 4.041352], [2.762, 2.762, 4.041352], [2.762, 0.0, 2.020676], [0.0, 2.762, 2.020676], [2.762, 0.0, 6.062029], [0.0, 2.762, 6.062029]]}, "structure_after_relaxing_A": {"symbols": ["O", "O", "O", "O", "O", "O", "O", "O", "O", "O", "O", "O", "Ta", "Ta", "Ta", "Ta", "K", "K", "K", "K"], "cell": [[5.524, 0.0, 0.0], [0.0, 5.524, 0.0], [0.0, 0.0, 8.043456]], "positions": [[1.378832, 1.383162, 8.042561], [4.140832, 1.378838, 0.000896], [1.383168, 4.145162, 8.042561], [4.145168, 4.140838, 0.000896], [0.00083, 0.000186, 2.010864], [2.76117, 2.762186, 2.010864], [1.378832, 1.383162, 4.022624], [4.140832, 1.378838, 4.020832], [1.383168, 4.145162, 4.022624], [4.145168, 4.140838, 4.020832], [5.52317, -0.000186, 6.032592], [2.76283, 2.761814, 6.032592], [0.0, 0.0, -0.0], [2.762, 2.762, -0.0], [0.0, 0.0, 4.021728], [2.762, 2.762, 4.021728], [2.761977, -3e-06, 2.010864], [2.3e-05, 2.761997, 2.010864], [2.762023, 3e-06, 6.032592], [-2.3e-05, 2.762003, 6.032592]]}}, {"material": "Na₀.₅Ag₀.₅NbO₃", "is_an_ordered_model_of_an_alloy": true, "strains_along_the_cell_vectors_in_the_plane_percent": [0.02, 0.02], "principal_strains_in_the_plane_percent": [0.02, 0.02], "strain_along_the_growth_percent": 0.39, "mean_bonds_A": {"Nb–O": 1.989}, "mean_B_O_B_angles_degrees": {"in the plane": 158.3, "across the plane": 160.6}, "electronic_permittivity_r2scan": 6.39, "share_of_exact_exchange": 0.157, "orbitals_of_the_edges_r2scan": {"valence": {"O 2p": 0.421, "Ag 4d": 0.577}, "conduction": {"Nb 4d": 0.999}}, "gap_eV": {"r²SCAN": 1.638, "HSE06": 2.645, "dielectric-dependent hybrid": 2.578, "that hybrid with spin–orbit coupling": 2.487}, "structure_before_relaxing_A": {"symbols": ["O", "O", "O", "O", "O", "O", "O", "O", "O", "O", "O", "O", "Nb", "Nb", "Nb", "Nb", "Na", "Ag", "Na", "Ag"], "cell": [[5.524, 0.0, 0.0], [0.0, 5.524, 0.0], [0.0, 0.0, 7.810152]], "positions": [[1.2429, 1.5191, -0.195246], [4.0049, 1.2429, 0.195246], [1.5191, 4.2811, -0.195246], [4.2811, 4.0049, 0.195246], [0.276211, 0.0, 1.952538], [2.485789, 2.762, 1.952538], [1.2429, 1.5191, 4.100322], [4.0049, 1.2429, 3.709829], [1.5191, 4.2811, 4.100322], [4.2811, 4.0049, 3.709829], [-0.276211, 0.0, 5.857614], [3.038211, 2.762, 5.857614], [0.0, 0.0, 0.0], [2.762, 2.762, 0.0], [0.0, 0.0, 3.905076], [2.762, 2.762, 3.905076], [2.762, 0.0, 1.952538], [0.0, 2.762, 1.952538], [2.762, 0.0, 5.857614], [0.0, 2.762, 5.857614]]}, "structure_after_relaxing_A": {"symbols": ["O", "O", "O", "O", "O", "O", "O", "O", "O", "O", "O", "O", "Nb", "Nb", "Nb", "Nb", "Na", "Ag", "Na", "Ag"], "cell": [[5.524, 0.0, 0.0], [0.0, 5.524, 0.0], [0.0, 0.0, 7.841228]], "positions": [[1.200118, 1.561859, 7.505233], [3.911025, 1.149059, 0.002212], [1.612975, 4.374941, 7.839017], [4.323882, 3.962141, 0.335995], [0.205669, 0.265751, 1.960307], [2.493783, 2.560251, 1.960307], [1.200118, 1.561859, 4.256609], [3.911025, 1.149059, 3.918402], [1.612975, 4.374941, 3.922826], [4.323882, 3.962141, 3.584619], [5.318331, -0.265751, 5.880921], [3.030217, 2.963749, 5.880921], [0.0, 0.0, -0.0], [2.762, 2.762, -0.0], [0.0, 0.0, 3.920614], [2.762, 2.762, 3.920614], [2.78318, -0.02218, 1.960307], [0.037317, 2.723422, 1.960307], [2.74082, 0.02218, 5.880921], [-0.037317, 2.800578, 5.880921]]}}], "superlattice": {"thicknesses_A": {"KTaO₃": 22.1, "Na₀.₅Ag₀.₅NbO₃": 25.5}, "atoms_held": [1, 3, 6, 8, 11, 14, 17, 20, 23, 26, 29, 31, 34, 36, 39, 42, 45, 48, 51, 53, 56, 59, 63, 66, 70, 73, 76, 79, 82, 85, 89, 92, 95, 98, 102, 105, 108, 111, 115, 118], "structure_before_relaxing_A": {"symbols": ["O", "O", "O", "O", "O", "O", "O", "O", "O", "O", "O", "O", "O", "O", "O", "O", "O", "O", "O", "O", "O", "O", "O", "O", "O", "O", "O", "O", "O", "O", "O", "O", "O", "Ta", "Ta", "Ta", "Ta", "Ta", "Ta", "Ta", "Ta", "Ta", "Ta", "Ta", "K", "K", "K", "K", "K", "K", "K", "K", "K", "K", "K", "O", "O", "O", "O", "O", "O", "O", "O", "O", "O", "O", "O", "O", "O", "O", "O", "O", "O", "O", "O", "O", "O", "O", "O", "O", "O", "O", "O", "O", "O", "O", "O", "O", "O", "O", "O", "O", "O", "O", "Nb", "Nb", "Nb", "Nb", "Nb", "Nb", "Nb", "Nb", "Nb", "Nb", "Nb", "Nb", "Nb", "Na", "Na", "Na", "Ag", "Ag", "Ag", "Na", "Na", "Na", "Na", "Ag", "Ag", "Ag"], "cell": [[5.524, 0.0, 0.0], [0.0, 5.524, 0.0], [0.0, 0.0, 47.603495]], "positions": [[1.378832, 1.383162, 47.6026], [1.378832, 1.383162, 8.042561], [1.378832, 1.383162, 16.086017], [4.140832, 1.378838, 8.044352], [4.140832, 1.378838, 16.087808], [1.383168, 4.145162, 47.6026], [1.383168, 4.145162, 8.042561], [1.383168, 4.145162, 16.086017], [4.145168, 4.140838, 8.044352], [4.145168, 4.140838, 16.087808], [0.00083, 0.000186, 2.010864], [0.00083, 0.000186, 10.05432], [0.00083, 0.000186, 18.097776], [2.76117, 2.762186, 2.010864], [2.76117, 2.762186, 10.05432], [2.76117, 2.762186, 18.097776], [1.378832, 1.383162, 4.022624], [1.378832, 1.383162, 12.06608], [1.378832, 1.383162, 20.109536], [4.140832, 1.378838, 4.020832], [4.140832, 1.378838, 12.064288], [4.140832, 1.378838, 20.107744], [1.383168, 4.145162, 4.022624], [1.383168, 4.145162, 12.06608], [1.383168, 4.145162, 20.109536], [4.145168, 4.140838, 4.020832], [4.145168, 4.140838, 12.064288], [4.145168, 4.140838, 20.107744], [5.52317, 5.523814, 6.032592], [5.52317, 5.523814, 14.076048], [2.76283, 2.761814, 6.032592], [2.76283, 2.761814, 14.076048], [2.76283, 2.761814, 22.119504], [0.0, 0.0, -0.0], [0.0, 0.0, 8.043456], [0.0, 0.0, 16.086912], [2.762, 2.762, 8.043456], [2.762, 2.762, 16.086912], [0.0, 0.0, 4.021728], [0.0, 0.0, 12.065184], [0.0, 0.0, 20.10864], [2.762, 2.762, 4.021728], [2.762, 2.762, 12.065184], [2.762, 2.762, 20.10864], [2.761977, 5.523997, 2.010864], [2.761977, 5.523997, 10.05432], [2.761977, 5.523997, 18.097776], [2.3e-05, 2.761997, 2.010864], [2.3e-05, 2.761997, 10.05432], [2.3e-05, 2.761997, 18.097776], [2.762023, 3e-06, 6.032592], [2.762023, 3e-06, 14.076048], [5.523977, 2.762003, 6.032592], [5.523977, 2.762003, 14.076048], [5.523977, 2.762003, 22.119504], [1.200118, 1.561859, 23.743816], [1.200118, 1.561859, 31.585044], [1.200118, 1.561859, 39.426272], [3.911025, 1.149059, 24.082023], [3.911025, 1.149059, 31.923251], [3.911025, 1.149059, 39.764479], [3.911025, 1.149059, 0.002212], [1.612975, 4.374941, 24.0776], [1.612975, 4.374941, 31.918828], [1.612975, 4.374941, 39.760056], [4.323882, 3.962141, 24.415806], [4.323882, 3.962141, 32.257034], [4.323882, 3.962141, 40.098262], [4.323882, 3.962141, 0.335995], [0.205669, 0.265751, 26.040118], [0.205669, 0.265751, 33.881346], [0.205669, 0.265751, 41.722574], [2.493783, 2.560251, 26.040118], [2.493783, 2.560251, 33.881346], [2.493783, 2.560251, 41.722574], [1.200118, 1.561859, 28.33642], [1.200118, 1.561859, 36.177648], [1.200118, 1.561859, 44.018876], [3.911025, 1.149059, 27.998213], [3.911025, 1.149059, 35.839441], [3.911025, 1.149059, 43.680669], [1.612975, 4.374941, 28.002637], [1.612975, 4.374941, 35.843865], [1.612975, 4.374941, 43.685093], [4.323882, 3.962141, 27.66443], [4.323882, 3.962141, 35.505658], [4.323882, 3.962141, 43.346886], [5.318331, 5.258249, 22.119504], [5.318331, 5.258249, 29.960732], [5.318331, 5.258249, 37.80196], [5.318331, 5.258249, 45.643188], [3.030217, 2.963749, 29.960732], [3.030217, 2.963749, 37.80196], [3.030217, 2.963749, 45.643188], [0.0, 0.0, 24.079811], [0.0, 0.0, 31.921039], [0.0, 0.0, 39.762267], [2.762, 2.762, 24.079811], [2.762, 2.762, 31.921039], [2.762, 2.762, 39.762267], [2.762, 2.762, -0.0], [0.0, 0.0, 28.000425], [0.0, 0.0, 35.841653], [0.0, 0.0, 43.682881], [2.762, 2.762, 28.000425], [2.762, 2.762, 35.841653], [2.762, 2.762, 43.682881], [2.78318, 5.50182, 26.040118], [2.78318, 5.50182, 33.881346], [2.78318, 5.50182, 41.722574], [0.037317, 2.723422, 26.040118], [0.037317, 2.723422, 33.881346], [0.037317, 2.723422, 41.722574], [2.74082, 0.02218, 22.119504], [2.74082, 0.02218, 29.960732], [2.74082, 0.02218, 37.80196], [2.74082, 0.02218, 45.643188], [5.486683, 2.800578, 29.960732], [5.486683, 2.800578, 37.80196], [5.486683, 2.800578, 45.643188]]}, "structure_after_relaxing_A": {"symbols": ["O", "O", "O", "O", "O", "O", "O", "O", "O", "O", "O", "O", "O", "O", "O", "O", "O", "O", "O", "O", "O", "O", "O", "O", "O", "O", "O", "O", "O", "O", "O", "O", "O", "Ta", "Ta", "Ta", "Ta", "Ta", "Ta", "Ta", "Ta", "Ta", "Ta", "Ta", "K", "K", "K", "K", "K", "K", "K", "K", "K", "K", "K", "O", "O", "O", "O", "O", "O", "O", "O", "O", "O", "O", "O", "O", "O", "O", "O", "O", "O", "O", "O", "O", "O", "O", "O", "O", "O", "O", "O", "O", "O", "O", "O", "O", "O", "O", "O", "O", "O", "O", "Nb", "Nb", "Nb", "Nb", "Nb", "Nb", "Nb", "Nb", "Nb", "Nb", "Nb", "Nb", "Nb", "Na", "Na", "Na", "Ag", "Ag", "Ag", "Na", "Na", "Na", "Na", "Ag", "Ag", "Ag"], "cell": [[5.524, 0.0, 0.0], [0.0, 5.524, 0.0], [0.0, 0.0, 47.603495]], "positions": [[1.217462, 1.525762, 47.459921], [1.378832, 1.383162, 8.042561], [1.379816, 1.384453, 16.072834], [4.140832, 1.378838, 8.044352], [4.141679, 1.382597, 16.086744], [1.505861, 4.277805, 47.601086], [1.383168, 4.145162, 8.042561], [1.381857, 4.145907, 16.080635], [4.145168, 4.140838, 8.044352], [4.143547, 4.143876, 16.095872], [0.034697, 0.046311, 2.010715], [0.00083, 0.000186, 10.05432], [0.021539, 0.016022, 18.090618], [2.724543, 2.71, 2.02105], [2.76117, 2.762186, 10.05432], [2.739458, 2.751428, 18.091823], [1.39068, 1.370328, 4.059372], [1.378832, 1.383162, 12.06608], [1.423689, 1.345476, 20.174735], [4.154138, 1.382709, 4.030419], [4.140832, 1.378838, 12.064288], [4.162758, 1.402071, 20.088631], [1.379429, 4.134019, 4.022496], [1.383168, 4.145162, 12.06608], [1.369938, 4.132076, 20.119099], [4.143164, 4.143912, 3.997482], [4.145168, 4.140838, 12.064288], [4.130648, 4.161198, 20.056811], [5.518945, 5.514154, 6.034145], [5.52317, 5.523814, 14.076048], [2.770111, 2.767616, 6.036301], [2.76283, 2.761814, 14.076048], [2.836321, 2.786334, 22.094189], [0.03694, -0.001095, 0.002339], [0.0, 0.0, 8.043456], [0.001117, 0.00396, 16.085358], [2.762, 2.762, 8.043456], [2.760121, 2.764042, 16.081111], [0.009176, -0.002344, 4.027578], [0.0, 0.0, 12.065184], [-0.009606, 0.019024, 20.103807], [2.767224, 2.753096, 4.023511], [2.762, 2.762, 12.065184], [2.761776, 2.786542, 20.095734], [2.780591, 5.506671, 2.03053], [2.761977, 5.523997, 10.05432], [2.761534, 5.531546, 18.094967], [0.022251, 2.757009, 2.028791], [2.3e-05, 2.761997, 10.05432], [-0.001834, 2.770674, 18.090743], [2.765309, -0.003281, 6.035908], [2.762023, 3e-06, 14.076048], [5.526548, 2.760292, 6.035797], [5.523977, 2.762003, 14.076048], [5.526531, 2.809656, 22.061295], [1.208758, 1.537429, 23.952462], [1.200118, 1.561859, 31.585044], [1.179526, 1.564252, 39.424455], [3.897996, 1.115392, 24.075919], [3.911025, 1.149059, 31.923251], [3.867494, 1.110749, 39.752601], [3.96709, 1.217878, -0.027309], [1.623189, 4.361169, 24.014702], [1.612975, 4.374941, 31.918828], [1.609107, 4.365824, 39.763134], [4.381505, 3.894792, 24.264397], [4.323882, 3.962141, 32.257034], [4.337691, 3.932392, 40.103496], [4.24014, 4.029473, 0.147914], [0.168373, 0.140833, 26.056155], [0.205669, 0.265751, 33.881346], [0.164628, 0.253721, 41.712275], [2.558553, 2.62305, 26.041095], [2.493783, 2.560251, 33.881346], [2.499184, 2.55114, 41.72042], [1.159724, 1.593463, 28.28594], [1.200118, 1.561859, 36.177648], [1.136527, 1.621136, 43.97668], [3.857145, 1.101878, 27.987892], [3.911025, 1.149059, 35.839441], [3.859543, 1.097198, 43.687207], [1.657428, 4.409887, 28.031543], [1.612975, 4.374941, 35.843865], [1.633037, 4.410959, 43.658245], [4.391726, 3.8997, 27.716915], [4.323882, 3.962141, 35.505658], [4.345414, 3.924155, 43.392569], [5.438917, 5.480454, 22.08817], [5.328345, 5.262674, 29.962313], [5.318331, 5.258249, 37.80196], [5.366623, 5.323119, 45.640406], [3.026499, 2.924322, 29.966933], [3.030217, 2.963749, 37.80196], [2.923161, 2.92213, 45.628246], [-0.02776, 0.118649, 24.080616], [0.0, 0.0, 31.921039], [-0.016915, 0.139369, 39.740691], [2.773657, 2.878196, 24.08031], [2.762, 2.762, 31.921039], [2.79878, 2.883402, 39.776614], [2.819199, 2.761881, 6e-06], [-0.046481, 0.154002, 28.022941], [0.0, 0.0, 35.841653], [0.147414, 0.036211, 43.68943], [2.795399, 2.926479, 27.992025], [2.762, 2.762, 35.841653], [2.908322, 2.724056, 43.657865], [2.678918, 5.674893, 26.033527], [2.78318, 5.50182, 33.881346], [2.838721, 5.537222, 41.713688], [0.099157, 2.798783, 26.035123], [0.037317, 2.723422, 33.881346], [0.107405, 2.790221, 41.721258], [2.716089, 0.128579, 22.103913], [2.710339, 0.110397, 29.977591], [2.74082, 0.02218, 37.80196], [2.862881, -0.052038, 45.640557], [5.520374, 2.842914, 29.977219], [5.486683, 2.800578, 37.80196], [5.548182, 2.834476, 45.668659]]}}, "run_times": ["r²SCAN relaxation of a strained layer in the DFT code, 4 runs (20 atoms): 23 to 58 s each on 16 vCPUs (AMD EPYC, Intel Xeon).", "r²SCAN bands and permittivity of a strained layer in the DFT code, 2 runs (20 atoms): 65 to 101 s each on 16 vCPUs (AMD EPYC, Intel Xeon).", "r²SCAN, HSE06, dielectric-dependent hybrid and spin–orbit levels of a strained layer in the DFT code, 2 runs (20 atoms): 151 to 190 s each on 16 vCPUs (AMD EPYC, Intel Xeon).", "r²SCAN relaxation of the superlattice (120 atoms): 358 s on 16 vCPUs (Intel Xeon)."]}